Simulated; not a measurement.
{"formula": "Rb4PdO2", "space_group": "R-3m", "property": "refractive index and optical absorption", "method": {"name": "r²SCAN+rVV10 by independent particles, moved to HSE06's gap, without excitons, local fields, phonons or spin–orbit coupling", "program": "dft", "known_error": "In our tests on 54 crystals with direct gaps over 1.2 eV, it missed the refractive index measured below the gap by 3% on average, while Abbe numbers were about a quarter too high, and absorption near the edge was often only half the measured."}, "notes": ["The onsets share the error of HSE06's gap. We have no test on such crystals, and in our tests on nine compounds of Pd, Pt or Ir without moments, none an oxide, fluoride or chloride, HSE06 missed the measured gap by 0.3 eV on average, either way.", "The remaining notes are on the crystal's structure and ground state.", "In our tests on compounds of Rh, Ir, Pd, Pt or Au with oxygen or a halogen, the gap in r²SCAN+rVV10 was typically 30 to 50% narrower than HSE06's, which may itself be too wide."], "values": {"refractive_index_at_long_wavelengths": 2.01, "electronic_permittivity": 4.02, "refractive_index_at_589_nm": 2.14, "refractive_index_at_589_nm_by_polarisation": {"across c": 2.15, "along c": 2.13}, "birefringence_at_long_wavelengths": 0.011, "birefringence_at_589_nm": 0.019, "abbe_number": null, "onset_of_direct_absorption_at_1_per_μm_eV": 2.67, "onset_above_band_gap_eV": 0.36, "onset_of_direct_absorption_at_10_per_μm_eV": 3.04, "direct_absorption_at_589_nm_per_μm": 0, "efficiency_of_an_ideal_solar_cell_0.5_μm_thick_by_direct_absorption_percent": 9.0}, "structure": {"cell": {"a": 5.06, "c": 22.637}, "sites": [["Rb", "6c", 0, 0, 0.2111], ["Rb", "6c", 0, 0, 0.3911], ["Pd", "3a", 0, 0, 0], ["O", "6c", 0, 0, 0.0926]], "relaxed_in": "r²SCAN+rVV10", "starting_structure": "a calculated one from the Alexandria database"}, "ground_state": {"method": "r²SCAN+rVV10", "program": "dft", "energy_above_hull_meV_per_atom": 54, "magnetic_order": "none"}, "notes_on_the_results": {"notes": ["Every transition is moved up by 1.04 eV, which makes the least direct gap 2.38 eV, as in HSE06. The band gap in HSE06 is 2.30 eV, and without phonons nothing is absorbed between the two.", "The transition across r²SCAN+rVV10's least direct gap, at Γ, is forbidden or nearly so: its Kane energy 2|p|²/m is under 0.01 eV. The first transition at that point whose mean Kane energy is 1 eV or more lies 1.98 eV higher.", "The polarisations' onsets lie close together: their spread, from where one reaches 1 per μm to where all do, is 0.02 eV.", "Up to 9 eV, the mean ε₂, smoothed by 0.1 eV, has peaks of 1.8 at 3.1 eV, 3.7 at 3.8 eV, 5.8 at 4.4 eV and 3.8 at 7.2 eV.", "The mean index rises by 0.1572 from 656 to 486 nm, for an Abbe number of 7.3, which doesn't count, since the crystal absorbs at or near those wavelengths.", "Sunlight (AM1.5G) offers 8.9 mA/cm² above the band gap of 2.30 eV, of which a film 500 nm thick on a mirror, with no reflection at its front, absorbs 4.9 by direct transitions. With only the radiative loss of a perfect absorber with that gap, a film's efficiency would be 9.0%."]}, "run_times": {"this_property": ["HSE06 single point with band energies (7 atoms, 108 k-points, bands at 2 k-points): 27 s on 16 vCPUs (Intel Xeon).", "r²SCAN+rVV10 single point with independent-particle optics (7 atoms, 108 k-points, 70 bands, k·p interpolation between the k-points): 38 s on 4 vCPUs (Intel Xeon).", "r²SCAN+rVV10 single point with independent-particle optics (7 atoms, 108 k-points, 1 k-point for the optics, 16 empty bands): 26 s on 4 vCPUs (Intel Xeon).", "Together these used 11 vCPU-minutes."]}}